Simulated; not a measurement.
{"formula": "NiCuZn2", "space_group": "Cmmm", "property": "electric field gradients and quadrupole couplings", "method": {"name": "r²SCAN", "program": "our DFT code", "known_error": "In our tests on 74 crystals, 83 quadrupole couplings of various elements lay typically 10% from the measured ones, and within 25% four times in five, though small ones can be far off."}, "notes": ["The gradients are for atoms at rest. Vzz is the tensor's principal value of largest size. A coupling is the size of eQVzz/h, for the isotope's tabulated quadrupole moment Q (Stone, IAEA, INDC(NDS)-0833, 2021).", "The gradient at Ni is less sure than the known error says. In our repeats of gradients over 0.3 × 10²¹ V/m² that passed our other checks, our DFT code's and VASP's sizes differed by over a quarter at 17 of 48 sites of Ni and 12 of 44 of Ir, against 4% of all others."], "caution": "Some of these results are doubtful; see the notes after them.", "structure": {"cell": {"a": 5.411, "b": 6.558, "c": 2.704}, "sites": [["Ni", "2a", 0, 0, 0], ["Cu", "2b", 0.5, 0, 0], ["Zn", "4f", 0.25, 0.25, 0.5]], "relaxed_in": "r²SCAN", "starting_structure": "a calculated one from the Alexandria database"}, "values": {"sites": {"Ni": {"Vzz_1e21_V_per_m2": 1.24, "asymmetry": 0.17, "isotope": "61Ni", "quadrupole_coupling_size_MHz": 4.85, "highest_NQR_line_MHz": 2.44}, "Cu": {"Vzz_1e21_V_per_m2": -2.35, "asymmetry": 0.46, "Vzz_axis": "along a (towards a neighbouring Ni)", "isotope": "63Cu", "quadrupole_coupling_size_MHz": 12.5, "highest_NQR_line_MHz": 6.46}, "Zn": {"Vzz_1e21_V_per_m2": -2.37, "asymmetry": 0.71, "isotope": "67Zn", "quadrupole_coupling_size_MHz": 7.0, "highest_NQR_line_MHz": 1.94}}}, "ground_state": {"method": "r²SCAN", "program": "our DFT code", "energy_above_hull_meV_per_atom": 12, "magnetic_order": "none"}, "notes_on_the_results": {"notes": ["By Löwdin's projections, Cu's d orbitals hold 9.82 electrons, and dxy + dx²−y² − (dxz + dyz)/2 − dz² is 0.00, with z along the axis of Vzz. These counts move charge from anions to cations, so they compare only between sites with like neighbours, and to about 0.03 electron. A positive imbalance makes Vzz more positive, but uneven p orbitals, which aren't counted, often outweigh it.", "At Ni and Zn, a coarser mesh of k-points may change the gradient by up to a quarter, or by 0.04 × 10²¹ V/m² where it is small."]}, "run_times": {"this_property": ["Our DFT code, r²SCAN single point with electric field gradients, 2 runs (4 atoms): 22 s (8,100 k-points) and 60 s (21,168 k-points) on 16 vCPUs (Intel Xeon).", "Our DFT code, r²SCAN single point (4 atoms, 4,394 k-points): 54 s on 4 vCPUs (Intel Xeon).", "Together these used 25 vCPU-minutes."]}}